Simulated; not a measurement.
{"formula": "Na2AgPaSe4", "space_group": "P2/m", "property": "Bader charges", "method": {"name": "r²SCAN+rVV10, with Bader's analysis of the density", "program": "our DFT code", "known_error": "In our tests on over 100 crystals, our DFT code's and VASP's mean charges of an element differed by 0.01 e in the median, and by about 0.3 e at most, in perchlorates, where our DFT code's match a calculation with all the electrons."}, "notes": ["Sites are numbered by element in the order of the structure's list, and are given only where an element's atoms differ by 0.05 e or more.", "A Bader charge is not an oxidation state: in a salt it's usually smaller, and in an alloy it also counts how the atoms share the space.", "Our own script averages the atoms' charges, and gives any maximum of the density on a bond between two like atoms of a non-metal or metalloid to those atoms.", "The values leave out spin–orbit coupling.", "The remaining notes are on the crystal's structure and ground state.", "Few compounds of Pa have been made, so a missing competing phase is likelier than usual.", "r²SCAN+rVV10 puts Cu's and Ag's filled d levels too high, so such a compound's gap is typically 0.6 to 1.1 eV too narrow, and can close.", "With spin–orbit coupling a gap in r²SCAN+rVV10 is usually too narrow, so it needn't be nearer the real one than the gap without."], "values": {"mean_charges_e": {"Na": 0.85, "Ag": 0.41, "Pa": 2.17, "Se": -1.07}, "charges_of_unlike_sites_e": {"Se1": -1.03, "Se2": -1.11}, "mean_basin_volumes_Å3": {"Na": 9.4, "Ag": 19.6, "Pa": 20.0, "Se": 34.2}}, "structure": {"cell": {"a": 6.777, "b": 4.189, "c": 7.265, "beta": 108.7}, "sites": [["Na", "1a", 0, 0, 0], ["Na", "1e", 0.5, 0.5, 0], ["Ag", "1f", 0, 0.5, 0.5], ["Pa", "1g", 0.5, 0, 0.5], ["Se", "2m", 0.2571, 0, 0.7314], ["Se", "2n", 0.2635, 0.5, 0.2682]], "relaxed_in": "r²SCAN+rVV10", "starting_structure": "a calculated one from the Alexandria database"}, "ground_state": {"method": "r²SCAN+rVV10", "program": "our DFT code", "energy_above_hull_meV_per_atom": 37, "magnetic_order": "none"}, "run_times": {"this_property": ["Our DFT code, r²SCAN+rVV10 single point with Bader charges (8 atoms, 200 k-points): 41 s on 4 vCPUs (Intel Xeon)."]}}